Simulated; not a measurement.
{"step": "SiH(CH3)3* → Si(CH3)3* + H*", "covered_by": "O*, 12 in the cell, or 10.7 a nm²", "face": "Mo(110)", "about": "Part of a network of reactions for the thermal atomic layer deposition of Mo on itself. The slab was cut from the crystal at rev-vdW-DF2's lattice (a = 3.149 Å), and is 6.7 Å thick, with its lowest 50% of atoms held. In rev-vdW-DF2's tests of this slab with Cl, CO and an adatom, a finer k-mesh than the energies' moved an energy of adsorption by up to 0.03 eV (1.5%), a wider cell (where the site was the same) by 0.02 eV (0.8%), and more held layers by 0.02 eV (0.9%), where the percentages are of those energies' mean size. ", "method": "Plane-wave PAW DFT in our DFT code. rev-vdW-DF2 made the structures and vibrations, from starts that learned potentials proposed, and r²SCAN+rVV10, optB88-vdW and RPBE are single points on those structures. optB88-vdW is close kin to rev-vdW-DF2, so their agreement shows little. RPBE has no dispersion, so it binds large fragments too weakly, to the slab and to each other. A star marks what is adsorbed. Energies are electronic, with no zero-point energy unless they say so. PET-MAD ran with D3 dispersion. The slab is Mo64, with its lowest 32 atoms held, in a cell of 1.12 nm² by 25 Å, with a dipole correction. Its k-mesh is 2×2 shifted for structures and 3×3 for energies, which are extrapolated from a Gaussian smearing of 0.2 eV. Each energy had a search for lower electronic states. rev-vdW-DF2's also tested for a magnet, and the other methods have spin only where it found one. In a bond or a structure the slab's atoms are marked (s) and the layer's (l), and z is from the slab's highest atom under the layer alone. Atoms count as bonded within 1.22 times the sum of their covalent radii plus 0.1 Å, and hollows of different stacking aren't told apart. Wavenumbers are with the slab held still, so by the reduced mass the stretch of a bond to one of its atoms is too low, by up to about half where that atom is much the lighter. The layer is held still too, so the stretch of a heavy atom's bond to one of its light atoms can be several times too low. The layer's copies are spectators, and whatever the equation names is added to them. Every structure has that same count, which stay whole on the slab but are arranged anew, and its energy is taken against the layer alone, as its own search arranged it, which needn't be the lowest way. What is added can squeeze the spectators into the rest of a small cell, which can cost more than on a wide face at this coverage. Only a metal atom that is added, bare or in a complex, may bond to spectators, and not if one of its ligands is their like. Any other bond to one counts as another species, and so as another step. Whether such a layer would form, or last at a process's temperature, isn't tested here. Each reactant and product is at its lowest found, in a cell of its own with the whole layer. But SiH(CH3)3* was sought by landing the free molecule, so a lower form may lie behind a barrier. A path may pass through such a form, and the values still count from the given one.", "the_layer_alone_in_rev-vdW-DF2": {"copies_by_their_bonds": {"O to 3 Mo": 11, "O to 4 Mo": 1}}, "search": "The learned potential PET-MAD began 18 scans and 40 guesses with the bonds half made, tried tops in 80 further arrangements of the spectators, and refined the lowest. DFT tried 3 of its lowest paths, and a lower one may exist. Moves between sites, of the spectators too, are taken to be faster than the step.", "known_errors": ["Against 15 barriers of small molecules on Ru, Rh, Ir and NiAl, derived from measurements (three are those of functionals that match molecular beams, one of them RPBE), the mean absolute error was 0.41 eV (46% of the mean size) in rev-vdW-DF2, 0.50 (55%) in r²SCAN+rVV10, 0.35 (39%) in optB88-vdW and 0.16 (18%) in RPBE. On average rev-vdW-DF2 put the 7 from the gas 0.56 eV (77%) too low, the 5 splittings on the surface 0.29 eV (31%) too low and the 3 recombinations 0.28 eV (22%) too high. In rev-vdW-DF2, 29 differences between them of over 0.2 eV (0.87 on average) were 58% off, and 86% had the right sign. So rev-vdW-DF2 missed our pass mark (0.2 eV and 25%, with differences under 50% off and 85% right in sign). RPBE met it. Trends between faces are barely tested. No measured case had a halogen, a precursor or a large ligand, or was on Mo or a silicide.", "That check is of clean faces. Among spectators only two values were checked, water's binding among O on Ru and CO's barrier to burning among O on Rh (with 0.44 of a layer, against the measured 0.5), and the mean absolute error was 0.18 eV (20% of the mean size) in rev-vdW-DF2, 0.33 (37%) in r²SCAN+rVV10, 0.18 (21%) in optB88-vdW and 0.27 (30%) in RPBE. These are too few for a pass.", "A lower arrangement may exist. A fragment that is no step's reactant has seldom had such a start.", "Of 161 random states and tops on covered faces, a search twice as long from another seed found one lower by over 0.1 eV for 29 (18%), by 1.12 eV at most, and only a higher one for 25. It found one for 1 of the 2 that had none.", "In 14 random cases with no spin in the narrower cells, VASP's r²SCAN+rVV10 gave the saddles' heights over their two ends within 0.008 eV of this program's on average (1.0% of their mean size), and 0.04 eV at worst."], "outcome": "The top is a saddle that was converged on DFT's forces, with a negative curvature along its mode. DFT relaxations from its two sides gave the structures before and after it. Those could stop at 0.05 eV/Å, so either may be a shelf and no true minimum.", "top_above_the_reactants_eV": {"covered": {"r²SCAN+rVV10": 0.93, "optB88-vdW": 0.97, "RPBE": 1.28}}, "top_above_the_free_molecule_eV": {"covered": {"r²SCAN+rVV10": -0.38, "optB88-vdW": -0.33, "RPBE": 1.17, "signs": "differ, but only by RPBE's"}}, "rates": {"about": "By transition-state theory, at kT/h over the highest in free energy of the top and the two sides, with no tunnelling, diffusion or count of equivalent paths. Where two fragments meet, a constant is per site, and is to be multiplied by both coverages. The adsorbate's atoms vibrate harmonically on a rigid slab, with imaginary modes and those under 50 cm⁻¹ raised to that, which understates the entropy of what is loosely bound. They leave out the layer's own vibrations and the entropy of its arrangements. The products apart have no energy here, so no rise to them is counted.", "°C": [200, 300, 400], "forward": {"rev-vdW-DF2_zero_point_change_to_the_top_eV": -0.03, "rev-vdW-DF2_prefactor_over_the_top_at_300_°C_per_s": "8.1e+11", "log10_rate_constant_per_s": {"rev-vdW-DF2": [2.5, 4.1, 5.3], "r²SCAN+rVV10": [2.3, 4.0, 5.2], "optB88-vdW": [1.9, 3.6, 4.9], "RPBE": [-1.4, 0.9, 2.6], "range": [3.9, 3.2, 2.7], "range_without_RPBE": [0.6, 0.5, 0.4]}}, "from_the_gas": {"about": "Of an ideal gas that is trapped at every collision, and then either leaves or takes this step, on 15 sites a nm². It assumes a free way to where the path begins, which may be a ready hole in the layer, so the real chance may be orders of magnitude lower.", "collisions_per_site_and_s_at_10_Pa": [9400.0, 8500.0, 7900.0], "log10_chance_per_collision_if_the_way_in_is_free": {"rev-vdW-DF2": [-2.0, -2.4, -2.6], "r²SCAN+rVV10": [-0.8, -1.4, -1.8], "optB88-vdW": [-1.4, -1.8, -2.2], "RPBE": [-17.3, -15.0, -13.3], "range": [16.5, 13.6, 11.5], "range_without_RPBE": [1.2, 1.0, 0.8]}}}, "in_rev-vdW-DF2": {"apart": {"SiH(CH3)3*": "H to 1 Mo", "H*": "H to 2 Mo"}, "along_the_path": {"before": {"eV_against_the_top_on_the_structures_mesh": -0.6, "parting_Si5–H6_Å": 1.58, "bonded": "H to 1 Mo"}, "top": {"eV_against_the_top_on_the_structures_mesh": 0.0, "parting_Si5–H6_Å": 2.34, "bonded": "Si to 1 Mo; H to 3 Mo"}, "after": {"eV_against_the_top_on_the_structures_mesh": -0.01, "parting_Si5–H6_Å": 2.79, "bonded": "Si to 1 Mo; H to 3 Mo"}}, "at_the_top": {"bonds_to_the_slab_Å": {"Si5–Mo(s)": [2.82], "H6–Mo(s)": [1.86, 2.01, 2.12]}, "own_bonds_Å": {"C1–Si5": 1.89, "Si5–C7": 1.88, "Si5–C11": 1.88}, "bader_charge_e": -0.12, "bader_charges_e": {"C1": -0.72, "Si5": 2.17, "C7": -0.72, "C11": -0.69}, "work_function_eV": {"the_layer_alone": 5.94, "with_it": 5.22}, "wavenumbers_cm-1": "21 60 67 126 140 171 181 198 205 228 237 261 371 594 660 668 678 714 737 817 838 839 996 1222 1228 1242 1354 1385 1393 1401 1402 1407 1420 2914 2930 2935 2974 3005 3012 3032 3046 3048", "to_the_nearest_spectators_Å": ["H4–O(l) 2.44", "H3–O(l) 2.73", "H6–O(l) 2.78"], "structure_Å": "C1 0.00 0.00 3.17; H2 -0.10 0.11 4.26; H3 -0.67 0.75 2.72; H4 -0.35 -1.01 2.90; Si5 1.83 0.29 2.78; H6 3.44 -0.08 1.12; C7 2.84 -1.06 3.61; H8 2.62 -1.01 4.69; H9 3.92 -0.90 3.48; H10 2.59 -2.07 3.25; C11 2.34 1.93 3.56; H12 2.11 1.84 4.63; H13 1.79 2.79 3.16; H14 3.42 2.11 3.45; Mo(s) 2.25 0.88 0.06; Mo(s) 3.44 -1.65 -0.12; Mo(s) 4.94 1.00 0.09; O(l) -0.64 -2.58 1.07; O(l) -1.94 2.24 0.82; O(l) 4.76 -2.52 1.12"}}, "notes": ["The clean face's top is no saddle.", "The two faces' tops are bound in unlike ways, so their difference includes a change of path."], "doubts": ["The barrier to getting through the layer from the gas has no estimate here, and may be what limits this step.", "Some of these results are doubtful; see the notes after them."], "notes_on_the_results": {"doubts": ["On a rigid slab the saddle has no imaginary mode, so its lowest one is left out of the rates."]}, "run_times": ["a search for a fragment's layers with the learned potential PET-MAD (89 atoms): 1,288 s on 16 vCPUs (AMD EPYC).", "anneals by molecular dynamics, and relaxations with a learned potential, and not DFT (76 atoms): 125 s on one shared H100.", "relaxations with a learned potential, and not DFT (76 atoms): 2 s on one shared H100.", "rev-vdW-DF2 relaxation of a slab in our DFT code, 5 runs (76 atoms): 40 to 62 s each on 16 vCPUs (AMD EPYC).", "rev-vdW-DF2 single point on a slab in our DFT code, with a search for lower electronic states, 4 runs (76 to 90 atoms): 20 to 545 s each on 16 vCPUs (AMD EPYC).", "a search for a fragment's poses with the learned potential PET-MAD (78 atoms): 502 s on 16 vCPUs (Intel Xeon).", "a search for a step's saddles with the learned potential PET-MAD, 2 runs (78 to 90 atoms): 1,153 to 1,177 s each on 16 vCPUs (AMD EPYC, Intel Xeon).", "a search for a fragment's poses among spectators with the learned potential PET-MAD (90 atoms): 289 s on 16 vCPUs (AMD EPYC).", "rev-vdW-DF2 search for a saddle and its ends in our DFT code, with the learned potential PET-MAD choosing the steps (90 atoms): 6,520 s on 16 vCPUs (Intel Xeon).", "r²SCAN+rVV10 single point on a slab in our DFT code, with a search for lower electronic states, 2 runs (76 to 90 atoms): 150 to 474 s each on 16 vCPUs (AMD EPYC, Intel Xeon).", "optB88-vdW single point on a slab in our DFT code, with a search for lower electronic states, 2 runs (76 to 90 atoms): 68 to 134 s each on 16 vCPUs (AMD EPYC).", "RPBE single point on a slab in our DFT code, with a search for lower electronic states, 2 runs (76 to 90 atoms): 35 to 73 s each on 16 vCPUs (AMD EPYC, Intel Xeon).", "rev-vdW-DF2 force constants of an adsorbate by finite differences in our DFT code, 3 runs (90 atoms): 586 to 1,975 s each on 16 vCPUs (Intel Xeon)."]}